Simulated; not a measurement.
{"formula": "CsRe(H3PO4)(HPO4)2", "space_group": "P-1", "property": "phonon spectrum", "method": {"name": "harmonic phonons by finite displacements in r²SCAN", "program": "The DFT code for the forces and phonopy 4.13 for the interpolation, with our own scripts for the force constants and sums", "known_error": "In our tests of r²SCAN on magnetic insulators, mostly with a U, the highest optical frequency at Γ, without any longitudinal shift, was typically 1% from the measured one and at worst 35% (17 crystals), and the entropy, which lacks the spins' part, up to 22% too low (4)."}, "notes": ["The force constants are from frozen waves at 8 distinct wavevectors, on a superlattice that is at least 17 Å across.", "The LO–TO splitting is from Born charges and ε∞ found by perturbation theory with PBEsol+U, on the crystal as relaxed in PBEsol+U, with a U of 2.5 eV on Re, so the longitudinal modes and the highest frequency are less sure than the rest.", "The optical frequencies at Γ are without the shift of the longitudinal modes.", "The sums over the modes are given whether or not the crystal survives to each temperature, and leave out anharmonicity, thermal expansion and the spins' part.", "An instability between the calculated wavevectors could be missed, as could a weak one to a uniform strain.", "The Debye temperature is that of a Debye spectrum with the same mean frequency, and can lie far from the usual one, which rests on the sound waves.", "The dispersion's lines are in the reciprocal axes of the conventional cell, and run from Γ up to the wave that doubles the primitive cell. A point with * is interpolated, which is least sure for the lowest branches, and can make a real mode imaginary. At ζ = 0 the longitudinal modes have their shift for that direction. Only the lowest and the highest modes are listed, and … stands for the rest.", "Wavevectors q are in the reciprocal axes of the conventional cell.", "The values leave out spin–orbit coupling.", "The remaining notes are on the crystal's structure and ground state.", "The magnetic orders were compared without spin–orbit coupling, which is strong on Re, and can change which is lowest.", "r²SCAN can choose the wrong magnetic order, or give one to a crystal that really has none."], "caution": "The crystal's structure or ground state is in some doubt; see the notes after the results.", "structure": {"cell": {"a": 8.675, "b": 8.668, "c": 8.818, "alpha": 116.86, "beta": 102.05, "gamma": 97.34}, "sites": [["Cs", "2i", 0.1541, 0.2617, 0.4301], ["Re", "2i", 0.0605, 0.5418, 0.1412], ["H", "2i", 0.2035, 0.9744, 0.9825], ["H", "2i", 0.301, 0.9729, 0.7346], ["H", "2i", 0.4303, 0.7391, 0.3204], ["H", "2i", 0.4339, 0.3041, 0.9391], ["H", "2i", 0.443, 0.701, 0.7773], ["P", "2i", 0.1748, 0.2283, 0.8898], ["P", "2i", 0.2628, 0.7433, 0.9987], ["P", "2i", 0.3734, 0.7436, 0.5461], ["O", "2i", 0.0323, 0.2417, 0.7608], ["O", "2i", 0.1221, 0.5996, 0.8296], ["O", "2i", 0.1648, 0.3345, 0.0824], ["O", "2i", 0.1738, 0.0362, 0.8384], ["O", "2i", 0.2006, 0.6379, 0.4353], ["O", "2i", 0.2175, 0.9273, 0.0686], ["O", "2i", 0.2654, 0.6966, 0.15], ["O", "2i", 0.3338, 0.3219, 0.875], ["O", "2i", 0.3857, 0.9437, 0.6705], ["O", "2i", 0.4227, 0.7504, 0.9587], ["O", "2i", 0.4584, 0.6625, 0.655], ["O", "2i", 0.5114, 0.2568, 0.5685]], "relaxed_in": "r²SCAN", "starting_structure": "a calculated one from the Open Quantum Materials Database"}, "values": {"has_imaginary_modes": false, "highest_frequency_cm-1": 3351, "optical_frequencies_at_gamma_cm-1": [37, 42, 44, 46, 50, 55, 57, 59, 66, 80, 85, 93, 98, 98, 111, 114, 119, 124, 140, 145, 147, 155, 155, 166, 169, 171, 178, 180, 181, 187, 201, 203, 221, 234, 244, 254, 268, 283, 286, 297, 307, 332, 344, 351, 356, 362, 368, 391, 392, 404, 411, 415, 424, 448, 453, 459, 469, 477, 482, 483, 490, 495, 500, 506, 511, 523, 529, 555, 558, 573, 598, 631, 633, 638, 641, 653, 669, 792, 799, 799, 824, 850, 856, 894, 898, 902, 909, 910, 914, 921, 921, 939, 953, 956, 970, 973, 984, 990, 1000, 1003, 1025, 1039, 1052, 1096, 1098, 1119, 1123, 1132, 1139, 1208, 1218, 1222, 1245, 1257, 1257, 1277, 1283, 1292, 1298, 2678, 2692, 2851, 2854, 2963, 2981, 3038, 3040, 3325, 3329], "highest_longitudinal_frequency_at_gamma_cm-1": 3351, "frequencies_at_zone_boundary_cm-1": {"q = (1/2, 0, 0)": [19, 26, 27, 38, 42, 44, 52, 52, 53, 61, 70, 74, 75, 84, 91, 92, 95, 107, 114, 121, 123, 134, 136, 154, 158, 160, 163, 169, 171, 178, 178, 181, 188, 200, 213, 221, 242, 245, 254, 266, 285, 286, 297, 311, 332, 345, 351, 357, 363, 363, 389, 391, 403, 412, 421, 425, 455, 456, 459, 464, 477, 481, 485, 488, 498, 500, 509, 511, 530, 530, 556, 573, 573, 599, 631, 634, 634, 646, 656, 668, 790, 796, 806, 823, 852, 859, 897, 898, 903, 908, 914, 915, 919, 921, 938, 954, 956, 973, 984, 990, 998, 1005, 1007, 1025, 1039, 1051, 1092, 1105, 1124, 1129, 1132, 1148, 1215, 1219, 1243, 1245, 1257, 1263, 1277, 1285, 1294, 1298, 2678, 2691, 2849, 2858, 2970, 2974, 3044, 3078, 3327, 3335], "q = (0, 1/2, 1/2)": [20, 30, 34, 42, 45, 46, 48, 57, 59, 63, 63, 69, 73, 82, 93, 95, 103, 110, 113, 116, 121, 129, 144, 148, 150, 155, 160, 161, 173, 180, 182, 189, 198, 221, 225, 229, 231, 233, 253, 259, 286, 288, 299, 307, 335, 346, 350, 357, 364, 373, 382, 384, 404, 412, 415, 428, 451, 456, 458, 468, 475, 485, 486, 492, 496, 498, 508, 519, 527, 527, 561, 563, 570, 599, 629, 631, 642, 649, 656, 670, 791, 792, 808, 822, 854, 854, 897, 898, 905, 907, 913, 915, 918, 921, 938, 954, 959, 970, 982, 989, 996, 1007, 1012, 1016, 1054, 1055, 1093, 1100, 1126, 1137, 1146, 1147, 1200, 1210, 1237, 1238, 1250, 1259, 1278, 1285, 1291, 1301, 2695, 2698, 2850, 2885, 2960, 3013, 3031, 3051, 3328, 3334], "q = (0, 1/2, 0)": [25, 33, 35, 39, 40, 43, 45, 49, 52, 62, 67, 70, 73, 80, 96, 101, 105, 108, 113, 115, 119, 126, 129, 141, 152, 154, 157, 161, 180, 181, 186, 187, 203, 207, 221, 226, 234, 237, 253, 266, 286, 286, 301, 309, 334, 344, 346, 352, 366, 367, 391, 395, 405, 412, 413, 428, 453, 457, 461, 468, 477, 477, 486, 494, 498, 500, 508, 510, 525, 529, 561, 570, 572, 599, 627, 631, 640, 648, 654, 672, 792, 793, 810, 824, 851, 855, 896, 897, 905, 908, 913, 914, 919, 923, 938, 954, 955, 972, 985, 987, 996, 1008, 1010, 1022, 1050, 1057, 1092, 1120, 1122, 1129, 1139, 1140, 1207, 1231, 1237, 1242, 1247, 1262, 1275, 1284, 1296, 1298, 2677, 2694, 2848, 2859, 2963, 3010, 3032, 3053, 3323, 3333], "q = (1/2, 0, 1/2)": [28, 38, 39, 42, 43, 44, 49, 49, 60, 63, 66, 73, 80, 88, 91, 95, 98, 109, 109, 117, 118, 128, 136, 153, 158, 159, 166, 167, 171, 181, 185, 185, 196, 208, 220, 224, 233, 246, 252, 262, 280, 284, 304, 309, 332, 351, 355, 358, 365, 366, 378, 383, 402, 412, 421, 422, 456, 456, 458, 463, 474, 481, 485, 491, 499, 499, 507, 512, 529, 534, 560, 565, 572, 599, 631, 634, 637, 649, 653, 671, 790, 798, 809, 823, 852, 856, 897, 900, 903, 906, 914, 914, 918, 919, 939, 954, 955, 975, 983, 984, 999, 1000, 1015, 1028, 1045, 1047, 1092, 1119, 1122, 1131, 1151, 1157, 1198, 1201, 1235, 1236, 1253, 1257, 1278, 1287, 1295, 1299, 2685, 2701, 2846, 2894, 2965, 2974, 3044, 3074, 3325, 3332], "q = (0, 0, 1/2)": [30, 33, 35, 38, 40, 45, 48, 52, 54, 55, 60, 74, 83, 87, 100, 100, 106, 109, 109, 117, 120, 131, 144, 149, 158, 160, 167, 170, 170, 173, 181, 193, 194, 205, 211, 221, 235, 246, 253, 262, 283, 288, 300, 310, 332, 351, 352, 357, 367, 372, 380, 390, 404, 413, 413, 420, 449, 454, 457, 467, 478, 482, 487, 490, 496, 497, 507, 512, 524, 532, 558, 560, 573, 598, 630, 637, 637, 648, 656, 674, 791, 802, 804, 823, 852, 856, 895, 899, 902, 908, 910, 914, 919, 919, 940, 954, 955, 971, 974, 987, 1000, 1001, 1012, 1028, 1046, 1046, 1094, 1117, 1118, 1135, 1147, 1152, 1193, 1215, 1228, 1236, 1254, 1257, 1278, 1286, 1294, 1299, 2697, 2701, 2864, 2882, 2966, 2981, 3039, 3040, 3330, 3336], "q = (1/2, 1/2, 1/2)": [32, 35, 39, 41, 45, 47, 49, 58, 61, 63, 71, 74, 80, 85, 87, 91, 99, 111, 112, 116, 117, 122, 132, 142, 153, 156, 157, 164, 171, 186, 191, 191, 211, 213, 224, 228, 233, 239, 241, 259, 283, 289, 298, 311, 335, 342, 351, 357, 361, 373, 380, 385, 403, 412, 417, 427, 453, 453, 456, 466, 476, 479, 488, 495, 497, 502, 506, 515, 526, 529, 561, 565, 570, 600, 628, 630, 638, 653, 655, 669, 788, 801, 802, 824, 856, 857, 896, 898, 901, 908, 910, 914, 918, 921, 940, 954, 959, 977, 982, 989, 994, 1010, 1015, 1021, 1046, 1052, 1090, 1104, 1119, 1143, 1149, 1156, 1192, 1217, 1238, 1238, 1249, 1258, 1277, 1285, 1292, 1301, 2687, 2697, 2852, 2873, 2969, 2972, 3029, 3084, 3323, 3338], "q = (1/2, 1/2, 0)": [34, 34, 35, 40, 41, 50, 52, 54, 56, 58, 63, 67, 81, 88, 91, 96, 101, 109, 111, 113, 118, 126, 134, 137, 148, 155, 156, 166, 173, 178, 186, 187, 210, 212, 221, 226, 235, 243, 247, 266, 285, 285, 301, 310, 334, 341, 343, 353, 365, 367, 388, 397, 404, 410, 417, 430, 453, 454, 459, 467, 477, 483, 484, 492, 497, 505, 507, 510, 525, 528, 561, 571, 571, 599, 629, 629, 637, 650, 654, 670, 788, 803, 803, 823, 853, 857, 893, 897, 904, 908, 911, 914, 920, 921, 940, 952, 955, 979, 983, 988, 998, 1003, 1014, 1021, 1048, 1050, 1099, 1106, 1120, 1134, 1135, 1146, 1212, 1224, 1238, 1243, 1252, 1261, 1275, 1284, 1294, 1301, 2677, 2693, 2846, 2862, 2973, 2978, 3032, 3090, 3328, 3329]}, "dispersion_cm-1": {"(ζ, 0, 0)": {"ζ = 0": [0, 0, 0, 37, 42, 44, 46, 50, 56, 57, 62, 66, 80, 85, 93, 98, 99, "…", 2982, 3040, 3093, 3329, 3337], "ζ = 1/4*": [11, 17, 28, 37, 39, 44, 48, 49, 54, 59, 65, 70, 77, 84, 93, "…", 2979, 3042, 3086, 3328, 3336], "ζ = 1/2": [19, 26, 27, 39, 42, 44, 52, 52, 53, 61, 70, 74, 75, 84, 91, "…", 2974, 3044, 3078, 3327, 3335]}, "(0, ζ, 0)": {"ζ = 0": [0, 0, 0, 37, 43, 44, 46, 51, 55, 57, 62, 66, 80, 85, 93, 98, 98, 111, "…", 3018, 3040, 3042, 3326, 3329], "ζ = 1/4*": [14, 18, 29, 38, 40, 45, 45, 50, 53, 60, 62, 68, 78, 81, 96, "…", 3014, 3035, 3049, 3324, 3332], "ζ = 1/2": [25, 33, 35, 39, 40, 43, 45, 49, 52, 62, 67, 70, 73, 80, 96, "…", 3010, 3032, 3053, 3323, 3333]}, "(0, 0, ζ)": {"ζ = 0": [0, 0, 0, 37, 44, 44, 46, 51, 55, 57, 62, 66, 80, 85, 93, 98, 98, "…", 2981, 3038, 3040, 3329, 3343], "ζ = 1/4*": [18, 18, 32, 38, 42, 43, 47, 50, 52, 57, 62, 71, 81, 90, 92, "…", 2981, 3038, 3041, 3329, 3340], "ζ = 1/2": [30, 33, 35, 38, 40, 45, 48, 52, 54, 55, 60, 74, 83, 87, 100, "…", 2981, 3039, 3040, 3330, 3336]}}, "density_of_states": {"bin_width_cm-1": 200, "percent_of_modes": [25, 15, 17, 6, 15, 9, 7, 0, 0, 0, 0, 0, 0, 2, 3, 2, 2]}, "mean_frequency_cm-1": 736, "mean_frequency_by_element_cm-1": {"Cs": 48, "Re": 188, "H": 1591, "P": 628, "O": 509}, "debye_temperature_of_the_mean_frequency_K": 1411, "widest_gap_cm-1": 1375, "branch_groups": [{"branches": 40, "range_cm-1": [0, 269], "kinetic_energy_percent": {"O": 60, "Cs": 15, "P": 13, "Re": 11}}, {"branches": 2, "range_cm-1": [279, 289], "kinetic_energy_percent": {"Re": 52, "O": 38}}, {"branches": 2, "range_cm-1": [297, 319], "kinetic_energy_percent": {"O": 72, "P": 15, "Re": 11}}, {"branches": 12, "range_cm-1": [330, 430], "kinetic_energy_percent": {"O": 89}}, {"branches": 14, "range_cm-1": [448, 534], "kinetic_energy_percent": {"O": 74, "P": 21}}, {"branches": 3, "range_cm-1": [555, 575], "kinetic_energy_percent": {"O": 88}}, {"branches": 1, "range_cm-1": [598, 600], "kinetic_energy_percent": {"O": 94}}, {"branches": 6, "range_cm-1": [627, 674], "kinetic_energy_percent": {"O": 56, "H": 32, "P": 11}}, {"branches": 3, "range_cm-1": [788, 810], "kinetic_energy_percent": {"H": 92}}, {"branches": 1, "range_cm-1": [822, 824], "kinetic_energy_percent": {"H": 91}}, {"branches": 2, "range_cm-1": [850, 859], "kinetic_energy_percent": {"H": 91}}, {"branches": 8, "range_cm-1": [893, 923], "kinetic_energy_percent": {"O": 71, "H": 24}}, {"branches": 1, "range_cm-1": [938, 940], "kinetic_energy_percent": {"O": 63, "P": 26, "H": 11}}, {"branches": 2, "range_cm-1": [952, 959], "kinetic_energy_percent": {"O": 60, "P": 38}}, {"branches": 9, "range_cm-1": [970, 1058], "kinetic_energy_percent": {"O": 58, "P": 38}}, {"branches": 6, "range_cm-1": [1090, 1157], "kinetic_energy_percent": {"O": 52, "P": 37, "H": 11}}, {"branches": 6, "range_cm-1": [1192, 1263], "kinetic_energy_percent": {"H": 81, "O": 10}}, {"branches": 4, "range_cm-1": [1275, 1301], "kinetic_energy_percent": {"H": 89}}, {"branches": 2, "range_cm-1": [2676, 2709], "kinetic_energy_percent": {"H": 92}}, {"branches": 2, "range_cm-1": [2846, 2926], "kinetic_energy_percent": {"H": 93}}, {"branches": 4, "range_cm-1": [2960, 3114], "kinetic_energy_percent": {"H": 93}}, {"branches": 2, "range_cm-1": [3322, 3351], "kinetic_energy_percent": {"H": 94}}], "zero_point_energy_meV_per_atom": 136.8, "vibrational_free_energy_meV_per_atom": {"50 K": 136, "100 K": 134, "200 K": 125, "298 K": 111, "600 K": 41, "1000 K": -98}, "vibrational_entropy_J_per_K_mol_atoms": {"50 K": 2.4, "100 K": 5.7, "200 K": 11.4, "298 K": 16.2, "600 K": 27.9, "1000 K": 38.4}, "isochoric_heat_capacity_J_per_K_mol_atoms": {"50 K": 3.4, "100 K": 6.3, "200 K": 10.6, "298 K": 13.8, "600 K": 19.2, "1000 K": 21.9}, "isochoric_specific_heat_at_298_K_J_per_g_K": 0.497, "mean_on_site_force_constant_N_per_m": {"Cs": 22, "Re": 574, "H": 207, "P": 1019, "O": 401}, "rms_displacement_along_one_axis_at_298_K_Å": {"Cs": 0.183, "Re": 0.105, "H": 0.188, "P": 0.123, "O": 0.15}, "rms_displacement_along_one_axis_at_0_K_Å": {"Cs": 0.055, "Re": 0.031, "H": 0.132, "P": 0.047, "O": 0.067}, "rms_displacement_by_axis_at_298_K_Å": {"Cs": {"a": 0.174, "b": 0.184, "c": 0.19}, "Re": {"a": 0.105, "b": 0.112, "c": 0.092}, "H": {"a": 0.185, "b": 0.197, "c": 0.172}, "P": {"a": 0.121, "b": 0.131, "c": 0.113}, "O": {"a": 0.148, "b": 0.16, "c": 0.136}}}, "ground_state": {"method": "r²SCAN", "program": "dft", "energy_above_hull_meV_per_atom": 0, "magnetic_order": "antiferromagnetic"}, "notes_on_the_results": {"notes": ["The zone's boundary is listed only where a wave doubles the cell. The softest mode there has 34% of its kinetic energy on Re, 28% on Cs, 26% on O and 12% on P, and moves the atoms mostly along b.", "The forces are those of its calculated antiferromagnetic order at 0 K.", "The remaining notes are on the crystal's structure and ground state.", "Without a U, the gap in r²SCAN of a compound with moments on an open d shell can be several times too narrow."]}, "run_times": {"this_property": ["r²SCAN single point, 595 runs (spin-polarised): from 29 s (44 atoms, 4×4×4 k-mesh) to 4.8 min (88 atoms, 32 k-points) on 16 vCPUs, summing to 17 h.", "PBEsol+U single point, 3 runs (44 atoms, spin-polarised): from 26 s (3×3×3 k-mesh) to 85 s (96 k-points) on 16 vCPUs (Intel Xeon), summing to 2.4 min.", "PBEsol+U search for the lowest filling of the orbitals (44 atoms, 8 k-points, spin-polarised, light settings): 2.0 min on 4 vCPUs (Intel Xeon).", "PBEsol+U relaxation (44 atoms, 3×3×3 k-mesh, spin-polarised, 12 steps): 87 s on 16 vCPUs (Intel Xeon).", "PBEsol+U single point with band energies, 2 runs (44 atoms, 96 k-points, spin-polarised): 70 s (bands at 97 k-points) and 1.9 min (bands at 37 k-points) on 16 vCPUs.", "PBEsol+U DFPT permittivity and Born charges with their ground state (44 atoms, 36 k-points, further k-points of its own for the field's response, spin-polarised): 2.6 min on 16 vCPUs (Intel Xeon).", "phonopy, phonon spectrum and thermal properties from given force constants (44 atoms): 20 s on 4 vCPUs (AMD EPYC).", "phonopy, phonon density of states from given force constants (44 atoms): 7 s on 4 vCPUs (AMD EPYC).", "phonopy, phonon dispersion from given force constants (44 atoms): 2 s on 4 vCPUs (AMD EPYC).", "Together these used 276 vCPU-hours."]}}